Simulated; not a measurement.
{"formula": "GeSe2", "space_group": "P2_1/c", "property": "point defect", "of": {"defect": "F on Se's site", "site": ["Se", "4e", 0.2296, 0.116, 0.9019]}, "method": {"name": "HSE06 supercell at one k-point, with the atoms relaxed from where r²SCAN+rVV10 left them after a search in PBEsol, and corrected for its size, with r²SCAN+rVV10's changes of energy in a larger supercell of 192 atoms", "program": "VASP 6.6.1, with our DFT code for the band gap and the permittivities, and pydefect 0.10.1 for the correction", "known_error": "Twenty donors' levels were 0.13 eV from measured ones on average, but the eight deeper than 0.1 eV were 0.3 off and the worst 1.2; it binds localised holes less deeply than our study in r²SCAN, by up to 2 eV in the widest gaps; those tests had no larger supercell and no relaxation in the hybrid."}, "notes": ["Only the nearest neighbours are listed, so longer bonds may be left out. An element's sites are numbered in the order in which the structure lists them.", "The remaining notes are on the crystal's structure and ground state.", "A real form can lie above another if it is made at high pressure or temperature. DFT can also misrank two forms, as r²SCAN puts rutile above anatase, and hcp Co above bcc.", "The gap in r²SCAN+rVV10 is typically 20 to 30% too narrow, by our tests."], "caution": "Some of these results are doubtful; see the notes after them.", "values": {"host_band_gap_eV": 2.51, "stable_charges": [1, -1], "further_charges_may_be_stable": true, "transition_levels": [{"charges": "+1/-1", "above_valence_band_eV": 1.34, "below_conduction_band_eV": 1.17}]}, "structure": {"cell": {"a": 7.035, "b": 16.937, "c": 11.844, "beta": 90.84}, "sites": [["Ge", "4e", 0.1708, 0.1492, 0.2772], ["Ge", "4e", 0.1592, 0.5005, 0.2994], ["Ge", "4e", 0.342, 0.1537, 0.7216], ["Ge", "4e", 0.326, 0.6903, 0.2269], ["Se", "4e", 0.0824, 0.6605, 0.0948], ["Se", "4e", 0.1585, 0.2449, 0.1334], ["Se", "4e", 0.174, 0.0223, 0.1927], ["Se", "4e", 0.2296, 0.116, 0.9019], ["Se", "4e", 0.2774, 0.0358, 0.6195], ["Se", "4e", 0.326, 0.6775, 0.791], ["Se", "4e", 0.3278, 0.6071, 0.3863], ["Se", "4e", 0.4259, 0.1705, 0.4034]], "relaxed_in": "r²SCAN+rVV10", "starting_structure": "a calculated one from the Materials Project"}, "ground_state": {"method": "r²SCAN+rVV10", "program": "our DFT code", "energy_above_hull_meV_per_atom": 9, "magnetic_order": "none"}, "notes_on_the_results": {"notes": ["Charges from +1 to −1 were calculated, in a supercell of 96 atoms whose images lie 13.7 Å apart. There, at one mean-value k-point, away from Γ, VASP relaxed 27 defect structures with PBEsol, and then, with r²SCAN+rVV10, the best at each charge that the defect held. A relaxation stops, often at its first step in the second functional, once it is predicted to gain under 4 meV more in the first or 8 meV in the second, and that gain is counted. One that runs out of steps may have up to 50 meV left. The size correction (after Kumagai and Oba) uses a static permittivity of 5.4 to 9.5 by axis. Each of three sites of Se had its own search through the charges. The numbers here are for the site Se4, on which the defect costs least in PBEsol at a charge of +1. Of the eight sites that Se has, only three were calculated.", "VASP then relaxed the perfect cell and four of the defect's structures in HSE06, on the same lattice but without dispersion forces. The perfect cell's atoms moved by up to 0.03 Å, which gained 0.11 eV, and the defect's structures were given the same moves beforehand. The valence-band top is the perfect cell's highest level, moved by r²SCAN's step from its k-point to the true top. The gap of 2.51 eV is HSE06's by our DFT code on r²SCAN's structure, plus the 0.07 eV by which relaxing widened it at the cell's k-point.", "With r²SCAN+rVV10, VASP also relaxed the states that are stable or nearly so in a larger supercell, of 192 atoms whose images lie 18.3 Å apart, and corrected them likewise. That changed their energies by −0.05 eV at +1, +0.03 eV at 0 and −0.03 eV at −1. HSE06 wasn't run in that cell, and its energies at those charges are given the same changes.", "As the Fermi level rises through the gap, the defect's charge goes from +1 to −1. (+1/−1) lies 1.34 eV above the valence-band top and 1.17 eV below the conduction-band bottom. It takes more than one electron at once, but there the charge 0 lies 0.07 eV higher, so near that a negative U isn't shown.", "Counting from the valence-band top, the study from r²SCAN+rVV10's energies, in HSE06's gap of 2.44 eV on r²SCAN's structure, has (+1/0) unsettled at 0.96 eV; (0/−1) at 1.34 eV. That study's energy at a charge of 0 isn't plain r²SCAN's, whose self-interaction tends to spread a carrier. The trapped hole's energy is taken from its orbital, as calculated in the same structure without that carrier.", "At a charge of +1, it has 1 Ge at 1.80 Å, where Se had 2 Ge at 2.36 Å (of which 1 Ge is now 2.61 Å away), and lies 0.8 Å off the site, and one Ge atom has moved 0.9 Å away from the defect's site. At a charge of −1, it has 1 Ge at 1.78 Å, where Se had 2 Ge at 2.36 Å (of which 1 Ge is now 2.90 Å away), and lies 1.2 Å off the site, and one Ge atom has moved 0.8 Å towards the defect's site.", "The defect's own relaxation in HSE06 gained 0.06 eV at +1, 0.03 eV at 0 and 0.04 eV at −1. With self-interaction taken out, the study in r²SCAN traps a hole 1.34 eV from the valence-band top, at a charge of 0. Methods can differ by half an eV or more on such a carrier, even on one structure.", "The following capture's numbers are only for information, and aren't settled, since one of its two states isn't counted as stable. At a charge of 0 the defect can capture an electron from the conduction-band bottom, which frees 1.24 eV. The atoms then move, by 8.7 amu^½ Å in mass-weighted distance, and give 0.75 eV to phonons, so the emission peaks at 0.49 eV. Of that relaxation, 0.06 eV is the correction for the cell's size, mostly for the ions' polarisation beyond it. The motion and its forces are only those within the cell. By the forces that set off that motion, the phonons' mean energy is 25 meV, and so the Huang–Rhys factor is 30. That makes the band 0.32 eV wide at half its height in the cold, and 0.48 eV at 300 K. The two states' parabolas cross 0.08 eV up, which is the classical barrier to capture without light. Any error in HSE06's gap passes into these energies. This capture is at the level (0/−1), 1.27 eV above the valence-band top and 1.24 eV below the conduction-band bottom. That isn't among the levels above, since the state at a charge of 0 misses being stable by 0.07 eV where it comes nearest. In that state, with one unpaired electron and 79% of the atoms' spin on one Ge and two Se, it has 1 Ge at 1.78 Å, where Se had 2 Ge at 2.36 Å (of which 1 Ge is now 2.82 Å away), and lies 0.9 Å off the site.", "The levels on the other sites are only for information, and are from r²SCAN+rVV10's energies in the first supercell, counted from HSE06's valence-band top. On Se3 it costs 0.34 eV more in mid-gap, and has (+1/0) at 1.12 eV; (0/−1) at 1.29 eV. On Se8 it costs 0.43 eV more in mid-gap, and has (+1/0) at 1.11 eV; (0/−1) at 1.30 eV.", "HSE06 often makes so wide a gap too narrow, by a few tenths of an eV or, in the widest, by over 2 eV, so levels may lie further from one edge or both than is given, and one just inside the true gap may be missed.", "The remaining notes are on the crystal's structure and ground state.", "The crystal lies 9 meV per atom above another structure of this formula, one from the Materials Project in space group I-42d, whose strongest bonds, judged by their lengths, form a three-dimensional network."]}, "run_times": {"this_property": ["Our DFT code, r²SCAN single point (48 atoms, 8 k-points): 43 s on 4 vCPUs (AMD EPYC 9R45).", "Our DFT code, r²SCAN single point (48 atoms, 36 k-points): 36 s on 16 vCPUs (AMD EPYC).", "Our DFT code, r²SCAN single point with band energies, 4 runs (48 atoms): from 37 s (8 k-points, bands at 10 k-points) to 62 s (8 k-points, bands at 27 k-points) on 16 vCPUs (Intel Xeon), summing to 3.1 min.", "Our DFT code, HSE06 single point with band energies (48 atoms, 4 k-points, bands at 2 k-points): 50 min on 32 vCPUs (AMD EPYC).", "Our DFT code, r²SCAN DFPT Γ-point phonons, permittivity and Born charges with their ground state (48 atoms, 12 k-points, 30-point k-mesh for the density and further k-points of its own for the field's response): 30 min on 16 vCPUs (Intel Xeon).", "pydefect, finite-size charge corrections, 35 runs: 2 to 6 s each on 4 vCPUs, summing to 86 s.", "Its runs, timed or not, include those on the perfect crystal, and the semilocal search for the defect's structures."]}}